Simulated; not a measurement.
{"formula": "LaCuAl5", "space_group": "P4/mmm", "property": "relaxed structure and formation energy", "method": {"name": "r²SCAN", "program": "dft", "known_error": "On alloys and other crystals with few anions or none in our tests, it missed measured formation enthalpies by 0.05 eV per atom and volumes by 1.5% on average. Its competing phases and elements may have used any of our builds. Put on one zero, their energies agreed within 0.13 meV per atom in nine of ten, but about one magnetic run in fifty ended in another state."}, "notes": ["A learned potential took the relaxation's first steps, and DFT finished it. No distortion of lower symmetry was looked for, except any that an order of spins or orbitals brings, so the crystal may be unstable against one.", "The hull is built from a list of measured and predicted phases of these elements, in the same method. Most of those were relaxed by a learned potential and then loosely by DFT, which in a few left the potential's cell as it was.", "In our tests the cohesive energies of 22 transition metals missed by 0.4 eV per atom on average, and a compound carries its elements' errors in proportion.", "The states at the Fermi level are averaged over about 0.1 eV.", "A label such as Al1 counts that element's sites, in the structure's order.", "The formation energy is relative to double hcp La, fcc Cu and fcc Al.", "Our list of phases has no other structure of this formula, so none was compared."], "structure": {"cell": {"a": 4.368, "c": 7.023}, "sites": [["La", "1a", 0, 0, 0], ["Cu", "1b", 0, 0, 0.5], ["Al", "1c", 0.5, 0.5, 0], ["Al", "4i", 0, 0.5, 0.3088]], "relaxed_in": "r²SCAN", "before_relaxation": {"source": "a guess, made by putting other elements into a known structure and scaling its cell", "space_group": "P4/mmm", "cell": {"a": 4.366, "c": 7.027}, "sites": [["La", "1a", 0, 0, 0], ["Cu", "1b", 0, 0, 0.5], ["Al", "1c", 0.5, 0.5, 0], ["Al", "4i", 0, 0.5, 0.304]]}}, "values": {"formation_energy_eV_per_atom": -0.218, "energy_above_hull_meV_per_atom": 159, "cohesive_energy_eV_per_atom": 3.9, "band_gap_eV": 0.0, "states_at_fermi_level_per_eV_per_atom": 0.32, "unenhanced_sommerfeld_coefficient_mJ_per_K2_per_mol_of_atoms": 0.76, "density_g_per_cm3": 4.18, "volume_Å3_per_atom": 19.14, "magnetic_order": "none", "dimensions_of_bonding": 3, "is_polar": false, "nearest_neighbours_Å": {"Cu–Al": 2.56, "Al–Al": 2.69, "La–Al": 3.08}, "neighbours": {"La": "12 Al (8 at 3.08 and 4 at 3.09 Å)", "Cu": "8 Al at 2.56 Å [cube]", "Al1": "8 Al at 3.08 Å and 4 La at 3.09 Å [cuboctahedron]", "Al2": "2 Cu at 2.56 Å, 7 Al (1 at 2.69, 2 at 3.08 and 4 at 3.09 Å) and 2 La at 3.08 Å"}, "shortest_distances_of_other_pairs_Å": {"La–Cu": 3.51}, "lowest_mixture_of_other_formulas": [{"formula": "La2CuAl7", "space_group": "P4mm", "share_of_atoms": 0.476, "formation_energy_eV_per_atom": -0.457, "structure_is_from": "the Materials Project"}, {"formula": "LaCu2Al5", "space_group": "Immm", "share_of_atoms": 0.381, "formation_energy_eV_per_atom": -0.417, "structure_is_from": "Alexandria"}, {"formula": "Al", "share_of_atoms": 0.143}], "energy_above_that_mixture_meV_per_atom": 159}, "notes_on_the_results": {"notes": ["No moments survive from a start with parallel spins."]}, "run_times": {"relaxation_and_ground_state": ["The learned potential PET-MAD, first guess at the structure, which DFT may not use (7 atoms): 10 s on 4 vCPUs (AMD EPYC).", "r²SCAN single point, 4 runs (7 atoms): from 6 s (256 k-points, light settings) to 10 s (256 k-points, spin-polarised, light settings) on 4 vCPUs (AMD EPYC), summing to 33 s.", "r²SCAN relaxation (7 atoms, 294 k-points, 5 steps): 14 s on 4 vCPUs (AMD EPYC).", "r²SCAN relaxation (7 atoms, 640 k-points, 4 steps): 8 s on 16 vCPUs (AMD EPYC).", "r²SCAN single point with band energies (7 atoms, 384 k-points, bands at 160 k-points): 8 s on 4 vCPUs (AMD EPYC).", "Together these used 6.5 vCPU-minutes."]}}